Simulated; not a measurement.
{"formula": "Ba2InNpO6", "space_group": "Fm-3m", "property": "relaxed structure and formation energy", "method": {"name": "r²SCAN", "program": "dft", "known_error": "On compounds of Pa to Cm in our tests, with or without rVV10, it missed over 50 measured formation enthalpies by 0.07 to 0.08 eV per atom and 147 volumes by 2.2% on average."}, "notes": ["A learned potential took the relaxation's first steps, and DFT finished it. No distortion of lower symmetry was looked for, except any that an order of spins or orbitals brings, so the crystal may be unstable against one.", "The values with spin–orbit coupling rest on a further run, with no atom moved and the spins started along c. All the others leave it out. With Pa to Cm we haven't tested the coupling's effect on the formation energy against measurement, and it can differ much between functionals and between programs.", "The hull is built from a list of measured and predicted phases of these elements, in the same method. Most of those were relaxed by a learned potential and then loosely by DFT, which in a few left the potential's cell as it was.", "In our tests the cohesive energies of Th to Cm missed by up to 1 eV per atom.", "The formation energy is relative to bcc Ba, tetragonal In, α-Np and O₂ molecules.", "Our list of phases has no other structure of this formula, so none was compared.", "A partly filled 5f shell has several states in r²SCAN, and a calculation can end in one that is up to 0.1 eV per atom above the lowest, with another gap and another ranking of the magnetic orders.", "The moments on neptunium are the spins alone, without the orbital moment, which opposes the spin and is usually as large or larger. The real moments on neptunium, and their order, may be quite different, or they may vanish.", "Neptunium has no stable isotope, so this crystal is radioactive.", "Its gap is called direct or indirect in the zone of the magnetic cell, which is twice as large as the crystal's primitive cell and folds its bands. r²SCAN puts the filled 5f levels of neptunium too high and the empty ones too low, so the real gap may be much wider than r²SCAN's, as it was by 1.5 to 2 eV in our tests of three dioxides.", "With spin–orbit coupling a gap in r²SCAN is usually too narrow, so it needn't be nearer the real one than the gap without.", "r²SCAN can choose the wrong magnetic order, or give one to a crystal that really has none."], "caution": "Some of these results are doubtful; see the notes after them.", "structure": {"cell": {"a": 8.565}, "sites": [["Ba", "8c", 0.25, 0.25, 0.25], ["In", "4a", 0, 0, 0], ["Np", "4b", 0.5, 0.5, 0.5], ["O", "24e", 0.2516, 0, 0]], "relaxed_in": "r²SCAN", "before_relaxation": {"source": "a calculated one from the Alexandria database", "space_group": "Fm-3m", "cell": {"a": 8.647}, "sites": [["Ba", "8c", 0.25, 0.25, 0.25], ["In", "4a", 0, 0, 0], ["Np", "4b", 0.5, 0.5, 0.5], ["O", "24e", 0.2528, 0, 0]]}}, "values": {"formation_energy_eV_per_atom": -2.96, "energy_above_hull_meV_per_atom": 0, "cohesive_energy_eV_per_atom": 5.75, "band_gap_eV": 0.97, "gap_is_direct": false, "least_direct_gap_eV": 1.11, "density_g_per_cm3": 7.64, "volume_Å3_per_atom": 15.71, "magnetic_order": "antiferromagnetic", "kind_of_order_is_decided_in_this_method": false, "net_moment_μB_per_formula_unit": 0.0, "formation_energy_with_spin_orbit_eV_per_atom": -2.976, "band_gap_with_spin_orbit_eV": 0.78, "dimensions_of_bonding": 3, "is_polar": false, "nearest_neighbours_Å": {"Np–O": 2.13, "In–O": 2.16, "Ba–O": 3.03}, "neighbours": {"Ba": "12 O at 3.03 Å [BaO₁₂ cuboctahedron]", "In": "6 O at 2.16 Å [InO₆ octahedron]", "Np": "6 O at 2.13 Å [NpO₆ octahedron]", "O": "1 Np at 2.13 Å, 1 In at 2.16 Å and 4 Ba at 3.03 Å"}, "shortest_distances_of_other_pairs_Å": {"Ba–In": 3.71, "Ba–Np": 3.71}, "lowest_mixture_of_other_formulas": [{"formula": "Ba3NpO6", "space_group": "P2_1/c", "share_of_atoms": 0.5, "formation_energy_eV_per_atom": -3.199, "structure_is_from": "our own calculations"}, {"formula": "In2O3", "space_group": "Ia-3", "share_of_atoms": 0.25, "formation_energy_eV_per_atom": -1.851, "structure_is_from": "the Materials Project"}, {"formula": "BaNpO3", "space_group": "Pnma", "share_of_atoms": 0.25, "formation_energy_eV_per_atom": -3.433, "structure_is_by_analogy": true}], "energy_above_that_mixture_meV_per_atom": -39}, "notes_on_the_results": {"notes": ["Through its 12 O, Ba shares faces with 6 Ba, 4 In and 4 Np, and corners with 12 Ba. Through its 6 O, In shares faces with 8 Ba, and corners with 6 Np. Through its 6 O, Np shares faces with 8 Ba, and corners with 6 In.", "The magnetic order is undecided, since the lowest states are too close to rank with confidence.", "The gap depends on the order: in r²SCAN and on the same k-points, another state, with a net moment of 2.0 μB per formula unit, has a gap that is 0.26 eV narrower.", "In its magnetic order, a distortion strains the crystal by up to 0.4% and shifts atoms by up to 0.01 Å, which is averaged out in the structure that is given."]}, "run_times": {"relaxation_and_ground_state": ["The learned potential PET-OMat, first guess at the structure, which DFT may not use (10 atoms): 5 s on 4 vCPUs (AMD EPYC).", "r²SCAN single point, 15 runs: from 5 s (10 atoms, 5×5×5 k-mesh, light settings) to 2.2 min (20 atoms, 64 k-points, spin-polarised, light settings) on 4 vCPUs (Intel Xeon), summing to 8.4 min.", "r²SCAN single point, 4 runs (20 atoms, spin-polarised): from 18 s to 1.9 min (both of those: 64 k-points, light settings) on 16 vCPUs (Intel Xeon), summing to 3.0 min.", "r²SCAN relaxation, 3 runs (spin-polarised): from 22 s (10 atoms, 6×6×6 k-mesh, 5 steps) to 93 s (20 atoms, 64 k-points, 6 steps) on 16 vCPUs (Intel Xeon), summing to 3.0 min.", "r²SCAN single point with band energies, 2 runs (20 atoms, 108 k-points, spin-polarised): 37 s (bands at 21 k-points) and 61 s (bands at 49 k-points) on 16 vCPUs (Intel Xeon).", "r²SCAN single point with band energies (20 atoms, 32 k-points, bands at 8 k-points, spin-polarised): 76 s on 4 vCPUs (Intel Xeon).", "r²SCAN+SOC single point with band energies, 4 runs (20 atoms, 32 k-points): from 5.2 min (bands at 8 k-points) to 26 min (with a search for the band edges over many further k-points) on 16 vCPUs (Intel Xeon), summing to 59 min.", "Together these used 19 vCPU-hours."]}}